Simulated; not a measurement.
{"film": "amorphous In–Ga oxide (In:Ga = 1:2)", "defect": "an oxygen vacancy", "method": "Plane-wave PAW DFT in VASP 6.6.1, with the potentials In_d, Ga_d_GW, Zn, O and H, at 450 eV, in a periodic amorphous cell of about 72 metal atoms, made self-consistent at the one k-point (¼, ¼, ¼). Each run begins with a rough one in PBEsol, which in a charged cell gives a BRMIX warning, as it starts from neutral atoms. Every run is a single point at a structure that r²SCAN relaxed in our DFT code, in a cell that a learned potential had quenched. A defect's structure is a minimum from a search about one site. It needn't be the lowest there, nor its charge the stable one. The cell has one defect for about 100 O, and a uniform background cancels any charge. Its O are matched to the perfect film's by the least movement, which also names any vacant site, and a distance from the defect is from the nearest of that site and its H. The O K edge is the absorption of X-rays by one O's 1s electron, in the dipole approximation, as the mean of three polarisations. The cell is made self-consistent, without spin, with a whole 1s electron or half of one taken from that O and from the cell, in the meta-GGA r²SCAN or LAK. With that density held, the empty levels are found at four special k-points. A line's energy is its level, plus the cost in total energy of the whole hole in the same functional, plus one constant for each method, which puts crystalline ZnO's highest peak at 537.6 eV, the median of seven published spectra, which span 1.1 eV. Lines are Gaussians, 1 eV wide at half height, and there are no vibrations or excitations of a second electron. Everything is for 528 to 548 eV. The edge is where the cross-section first reaches 0.25 Mb, the mean energy is weighted by it, and a peak is a maximum that stands out by 3% of the highest. An initial-state shift is the depth of r²SCAN's 1s level with no hole, less the mean in the perfect cell. For that, the levels of the half of the atoms that lie furthest from the defect are aligned with the perfect cell's. The O is the hydroxyl's, or at a vacancy the one within 4 Å whose level the vacancy changes most, up or down. It's compared with the O at the same site of the perfect film. A film's spectrum would be the mean over all its O. In, Ga and Zn count as bonded to O within 2.65, 2.35 and 2.5 Å, and to H within 2.45, 2.2 and 2.25, and H to O within 1.3.", "film's_making": "The film is modelled by 8 cubic, periodic and stoichiometric cells of 180 atoms, with no surface and no hydrogen of their own. A learned potential cooled each from a melt, at 10 K/ps from 1,900 to 700 K, at no pressure. r²SCAN relaxed the cells to zero pressure, though a cube keeps a shear stress of about 1 GPa, and aged them: it put a vacancy (neutral, and +2) or a proton at each O, or a hydride beside each metal atom, relaxed, undid that and relaxed again, and kept any form that was over 0.04 eV lower with no O–O or metal–metal bond. A wider search can still find lower ones. A sputtered or ALD film isn't made so, and its structure may differ.", "known_errors": "At three sites in r²SCAN with a whole hole, a 3×3×3 mesh in place of the four k-points changed the cross-section by 1% on average, and moved the edge and peaks by at most 0.1 eV, though a faint peak can come or go. No larger cell was tried, and no second code has repeated a spectrum.", "lab_check": "Six measured peaks of crystalline β-Ga₂O₃, In₂O₃ and Mg(OH)₂ were compared with our nearest ones. On the scale that we had fixed beforehand, from the highest peaks of ZnO and MgO, r²SCAN's with a whole hole were 1.0 eV off on average, or 30% of the peaks' spacing, which misses our bar of 15%. That matched different peaks of MgO, so after seeing the spectra we set the scale here on ZnO alone. On it the miss is 0.5 eV (15%) with a whole hole in either functional, which is no fresh test. Half a hole does as well on the oxides, but gives no separate first peak in the hydroxide. The heights weren't checked, and we found no measured spectrum of a film like these or of a defect.", "series": "O K edges: oxygen vacancies in amorphous In–Ga oxide (In:Ga = 1:2)", "cell": {"name": "cell 1, site 140", "atoms_with_no_defect": "In24 Ga48 O108", "side_Å": 13.02, "film's_density_g/cm³": 5.82}, "charge": "0", "metals_about_the_vacant_site_in_the_perfect_film": "In2Ga2", "atoms_within_4_Å_of_the_defect_or_described_below,_by_their_numbers_in_this_cell,_xyz_in_Å": "the vacant site: 0.00 0.00 0.00; Ga 55: -0.34 -0.75 -1.55; In 5: 1.47 0.99 0.00; O 88: -1.80 -0.96 -0.26; Ga 24: -1.93 0.41 0.94; O 131: 0.63 -2.26 -0.74; O 178: -0.94 -0.18 2.33; In 23: 0.61 -1.49 2.25; O 111: -1.09 1.40 -2.15; O 130: -1.63 2.23 0.87; O 98: 2.05 0.07 2.23; O 78: 1.24 -0.70 -2.67; O 138: 2.98 -0.67 -0.43; O 150: 1.88 1.95 -1.95; Ga 33: 2.38 -2.06 -1.53; O 157: -1.65 -1.53 -2.76; In 22: -1.35 3.30 -0.88; Ga 47: 0.40 2.15 -3.01; O 133: 2.13 2.72 1.39; O 83: 2.32 -2.59 1.84", "about_this_form": ["In r²SCAN this form's highest filled level lies 0.3 to 0.7 eV under the conduction edge. ", "The film doesn't go back once this defect is undone, so its changes include a lasting rearrangement."], "O": "atom 178", "is": "the most changed O within 4 Å", "neighbours_(and_how_many_O_each_metal_has)": "Ga at 1.81 Å (4 O), Ga at 1.89 Å (6 O), In at 2.03 Å (5 O)", "from_the_defect_Å": 2.52, "in_the_perfect_film": "Ga at 1.84 Å (5 O), Ga at 1.88 Å (5 O), In at 2.04 Å (5 O)", "moved_from_there_Å": 0.25, "initial-state_shift_in_r²SCAN_eV": -0.3, "of_which_the_change_from_the_perfect_film_eV": 0.48, "absorption_in_the_perfect_film": {"cross-section_in_Mb_at_every_0.5_eV_from_528_eV": {"r²SCAN, whole hole": "0.00 0.00 0.00 0.00 0.00 0.02 0.05 0.11 0.24 0.38 0.45 0.52 0.61 0.57 0.45 0.40 0.45 0.56 0.69 0.86 1.06 1.18 1.19 1.11 1.10 1.10 0.93 0.65 0.46 0.39 0.35 0.30 0.29 0.31 0.33 0.34 0.33 0.33 0.34 0.32 0.29", "r²SCAN, half a hole": "0.00 0.00 0.00 0.00 0.01 0.04 0.08 0.15 0.26 0.36 0.49 0.56 0.54 0.52 0.45 0.37 0.39 0.48 0.60 0.76 0.93 1.06 1.18 1.29 1.35 1.40 1.39 1.07 0.78 0.63 0.48 0.39 0.39 0.43 0.43 0.41 0.40 0.42 0.41 0.37 0.33", "LAK, whole hole": "0.00 0.00 0.00 0.00 0.00 0.02 0.06 0.12 0.24 0.36 0.43 0.51 0.59 0.54 0.42 0.38 0.44 0.55 0.67 0.84 1.03 1.11 1.12 1.06 1.06 1.06 0.91 0.66 0.46 0.39 0.35 0.29 0.28 0.31 0.33 0.33 0.32 0.32 0.33 0.31 0.28"}, "peaks_in_eV_(and_Mb)": {"r²SCAN, whole hole": "534.1 (0.61), 538.8 (1.20), 547.0 (0.34)", "r²SCAN, half a hole": "533.5 (0.56), 540.7 (1.43), 544.7 (0.43)", "LAK, whole hole": "534.0 (0.59), 538.8 (1.13), 545.1 (0.33)"}, "edge_eV": {"r²SCAN, whole hole": 532.05, "r²SCAN, half a hole": 531.96, "LAK, whole hole": 532.03}, "mean_energy_eV": {"r²SCAN, whole hole": 539.23, "r²SCAN, half a hole": 539.67, "LAK, whole hole": 539.24}}, "absorption_with_the_defect": {"cross-section_in_Mb_at_every_0.5_eV_from_528_eV": {"r²SCAN, whole hole": "0.00 0.00 0.00 0.00 0.00 0.00 0.02 0.08 0.21 0.40 0.44 0.47 0.71 0.85 0.68 0.53 0.48 0.52 0.63 0.74 0.88 1.07 1.11 0.98 0.87 0.81 0.76 0.72 0.64 0.59 0.52 0.39 0.31 0.30 0.31 0.31 0.31 0.30 0.28 0.29 0.31", "r²SCAN, half a hole": "0.00 0.00 0.00 0.00 0.01 0.02 0.05 0.12 0.25 0.41 0.47 0.52 0.65 0.73 0.70 0.54 0.41 0.46 0.61 0.73 0.88 1.05 1.11 1.11 1.11 1.07 1.05 0.96 0.92 0.88 0.69 0.48 0.40 0.41 0.41 0.40 0.37 0.34 0.34 0.36 0.36", "LAK, whole hole": "0.00 0.00 0.00 0.00 0.00 0.01 0.03 0.09 0.24 0.40 0.40 0.45 0.70 0.80 0.64 0.51 0.47 0.51 0.61 0.71 0.86 1.03 1.05 0.93 0.84 0.80 0.74 0.70 0.63 0.58 0.50 0.38 0.30 0.29 0.32 0.31 0.31 0.29 0.28 0.29 0.31"}, "peaks_in_eV_(and_Mb)": {"r²SCAN, whole hole": "534.4 (0.85), 538.8 (1.12)", "r²SCAN, half a hole": "534.6 (0.73), 539.7 (1.11)", "LAK, whole hole": "534.4 (0.81), 538.8 (1.07)"}, "edge_eV": {"r²SCAN, whole hole": 532.1, "r²SCAN, half a hole": 531.99, "LAK, whole hole": 532.03}, "mean_energy_eV": {"r²SCAN, whole hole": 539.16, "r²SCAN, half a hole": 539.54, "LAK, whole hole": 539.17}}, "change_from_the_perfect_film_eV": {"edge": {"r²SCAN, whole hole": 0.05, "r²SCAN, half a hole": 0.03, "LAK, whole hole": 0.0}, "mean energy": {"r²SCAN, whole hole": -0.07, "r²SCAN, half a hole": -0.13, "LAK, whole hole": -0.07}}, "run_times": ["r²SCAN ground state, with core levels and field gradients, in VASP, 2 runs (179 to 180 atoms): 533 to 870 s each on 16 vCPUs (AMD EPYC).", "r²SCAN single point with a core hole, and its absorption at that density, in VASP, 2 runs (179 to 180 atoms): 2,048 to 3,364 s each on 16 vCPUs (Intel Xeon).", "r²SCAN single point with half a core hole, and its absorption at that density, in VASP, 2 runs (179 to 180 atoms): 2,447 to 2,498 s each on 16 vCPUs (Intel Xeon).", "LAK single point with a core hole, and its absorption at that density, in VASP, 2 runs (179 to 180 atoms): 3,066 to 3,331 s each on 16 vCPUs (AMD EPYC).", "LAK ground state, with core levels and field gradients, in VASP, 2 runs (179 to 180 atoms): 670 to 874 s each on 16 vCPUs (Intel Xeon)."]}